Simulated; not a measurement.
{"formula": "LiHfSnS4", "space_group": "Imma", "property": "Bader charges", "method": {"name": "r²SCAN, with Bader's analysis of the density", "program": "our DFT code", "known_error": "In our tests on over 100 crystals, our DFT code's and VASP's mean charges of an element differed by 0.01 e in the median, and by about 0.3 e at most, in perchlorates, where our DFT code's match a calculation with all the electrons."}, "notes": ["Sites are numbered by element in the order of the structure's list, and are given only where an element's atoms differ by 0.05 e or more.", "A Bader charge is not an oxidation state: in a salt it's usually smaller, and in an alloy it also counts how the atoms share the space.", "Our own script averages the atoms' charges, and gives any maximum of the density on a bond between two like atoms of a non-metal or metalloid to those atoms.", "Electrons between the atoms, as in an electride, count as an atom's unless the density has a maximum there.", "The values leave out spin–orbit coupling."], "structure": {"cell": {"a": 7.448, "b": 7.597, "c": 11.005}, "sites": [["Li", "4e", 0, 0.25, 0.625], ["Hf", "4c", 0.25, 0.25, 0.25], ["Sn", "4a", 0, 0, 0], ["S", "8h", 0, 0.017, 0.2428], ["S", "8i", 0.25, 0.25, 0.4802]], "relaxed_in": "r²SCAN", "starting_structure": "a calculated one from the Alexandria database"}, "values": {"mean_charges_e": {"Li": 0.9, "Hf": 2.24, "Sn": 1.44, "S": -1.14}, "charges_of_unlike_sites_e": {"S1": -1.19, "S2": -1.1}, "mean_basin_volumes_Å3": {"Li": 3.9, "Hf": 12.4, "Sn": 17.1, "S": 30.5}}, "ground_state": {"method": "r²SCAN", "program": "our DFT code", "energy_above_hull_meV_per_atom": 37, "magnetic_order": "none"}, "run_times": {"this_property": ["Our DFT code, r²SCAN single point with Bader charges (14 atoms, 300 k-points): 15 s on 16 vCPUs (Intel Xeon)."]}}